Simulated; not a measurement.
{"material": "amorphous B₀.₉Al₀.₁O₁.₅ on GaN", "family": "amorphous insulators on GaN and silicon carbide", "design": {"channel": "GaN", "host": "B", "guest": "Al", "share": 0.1, "nitrogen": 0}, "what": "one cell of amorphous B₀.₉Al₀.₁O₁.₅", "formula": "Al5B47O78", "method": "Quenched from the melt with the learned potential PET-MAD, which also gave the vibrations, and relaxed with its cell in r²SCAN (our DFT code). The gap with vibrations is from one snapshot, so its difference from the gap at rest is noisy. A gap is at Γ. It passes over one filled level for every 20 anions, and up to as many empty ones that are spread over fewer than ten atoms. The optical permittivity is from r²SCAN in VASP.", "check_against_measurements": {"summary": "Barriers for holes were compared with 18 photoemission values from three groups, mostly of simple oxides on GaN. A change of insulator within one group's values was 0.63 eV off, against 1.03 eV for predicting no change, but among the metal oxides alone it was hardly better than predicting no change. Barriers for electrons failed the same check (1.6 eV off, no better than no change), and oxynitrides, the interface's own dipole and the other properties are unchecked.", "properties": {"barrier for holes": {"bar": "missed, with an error in a change of 0.63 eV, where 0.5 was allowed and predicting no change gives 1.03", "least_change_taken_as_resolved": "0.65 eV"}}, "failed": {"barrier for electrons": "an error in a change of 1.63 eV, against a bar of 0.50 and 1.60 for predicting no change"}}, "known_limit": "Against 12 measured cases on GaN and SiC, ten of this method's conduction edges were within about 0.8 eV, as often high as low. MgO's was about 3 eV too low, and that of an oxide of Al and Ti 1.5 eV too high. So a change in the barrier for electrons between insulators was no better than predicting none.", "caveats": ["By our own rule, a cell is partly crystallised if its cations' strongest Bragg peak is over half a perfect crystal's. Glassy ones have 0.15 to 0.4 of it, and some lie between.", "The hybrid's gaps of these glasses can miss those of real films by about 2 eV either way. Silica's is 9.9 eV against a measured 8.9 (Afanas'ev and Stesmans, 2000), and MgO's barriers on GaN are 2.3 eV for holes and 0.1 for electrons, against a measured 1.2 and 2.8 (Supardan and colleagues, 2019)."], "quench_ps": 13.8, "partly_crystallised": false, "density_g_cm3": 1.495, "optical_permittivity_zz": 1.894, "gap_ev": {"r2scan": 6.254, "hse06": 7.249, "dielectric_dependent_pbe0": 10.774, "dielectric_dependent_pbe0_with_vibrations": 10.334}, "cations": {"Al": {"anions_around": 4.0, "median_bond_angstrom": 1.718}, "B": {"anions_around": 2.957, "median_bond_angstrom": 1.367}}, "largest_force_left_ev_angstrom": 0.043, "structure_from_learned_potential": {"lattice_angstrom": [[12.598, 0.0, 0.0], [0.0, 12.598, 0.0], [0.0, 0.0, 12.598]], "sites_fractional": [["O", 0.9029, 0.8362, 0.3858], ["O", 0.3245, 0.6595, 0.5753], ["Al", 0.3662, 0.7363, 0.6791], ["O", 0.8318, 0.6096, 0.0574], ["O", 0.029, 0.8825, 0.035], ["B", 0.2677, 0.0722, 0.9154], ["O", 0.3117, 0.1588, 0.6437], ["O", 0.3885, 0.2702, 0.9624], ["O", 0.8762, 0.1331, 0.2084], ["B", 0.8892, 0.6632, 0.6393], ["O", 0.85, 0.092, 0.0285], ["B", 0.8372, 0.7524, 0.4044], ["O", 0.5288, 0.3791, 0.7117], ["B", 0.7107, 0.8659, 0.487], ["O", 0.2098, 0.8347, 0.3184], ["Al", 0.4102, 0.3979, 0.9988], ["O", 0.1351, 0.2872, 0.4268], ["B", 0.0534, 0.0098, 0.4278], ["B", 0.8523, 0.2471, 0.4744], ["O", 0.9676, 0.8024, 0.805], ["B", 0.6424, 0.4752, 0.5257], ["Al", 0.0456, 0.0979, 0.9457], ["B", 0.2378, 0.5976, 0.3071], ["B", 0.0906, 0.6036, 0.1853], ["O", 0.7188, 0.4058, 0.009], ["O", 0.7756, 0.9515, 0.4656], ["B", 0.7331, 0.3041, 0.9809], ["O", 0.9674, 0.0085, 0.8638], ["O", 0.1566, 0.556, 0.1051], ["B", 0.2584, 0.5126, 0.1371], ["B", 0.5843, 0.8, 0.6177], ["O", 0.211, 0.5735, 0.8764], ["O", 0.7795, 0.6059, 0.2388], ["O", 0.7725, 0.2758, 0.8817], ["O", 0.5345, 0.4365, 0.0313], ["O", 0.9881, 0.6221, 0.1631], ["O", 0.1075, 0.9397, 0.1997], ["O", 0.6231, 0.5562, 0.5956], ["B", 0.6945, 0.6345, 0.6261], ["B", 0.0878, 0.1988, 0.3882], ["B", 0.9253, 0.0281, 0.7624], ["B", 0.0541, 0.5656, 0.582], ["O", 0.5619, 0.5366, 0.8054], ["B", 0.5728, 0.0472, 0.9776], ["O", 0.1016, 0.9172, 0.4528], ["B", 0.8734, 0.9347, 0.4211], ["B", 0.8556, 0.1948, 0.6636], ["O", 0.7034, 0.4174, 0.7792], ["O", 0.8915, 0.771, 0.6357], ["O", 0.2776, 0.3169, 0.5446], ["O", 0.7155, 0.222, 0.0488], ["O", 0.9995, 0.6241, 0.9744], ["O", 0.3052, 0.452, 0.0665], ["O", 0.3835, 0.6212, 0.7845], ["B", 0.9154, 0.1793, 0.2992], ["B", 0.1686, 0.8401, 0.4195], ["O", 0.5854, 0.3832, 0.5304], ["O", 0.1238, 0.5269, 0.5267], ["O", 0.6599, 0.5523, 0.1077], ["O", 0.6816, 0.0469, 0.9778], ["O", 0.8222, 0.8508, 0.9672], ["O", 0.025, 0.2301, 0.941], ["B", 0.6353, 0.4642, 0.0499], ["O", 0.6608, 0.7303, 0.6572], ["B", 0.9394, 0.6198, 0.0623], ["B", 0.2679, 0.6813, 0.4882], ["B", 0.8414, 0.5776, 0.321], ["O", 0.2807, 0.8011, 0.7642], ["B", 0.2551, 0.1411, 0.7338], ["B", 0.0527, 0.9542, 0.1079], ["O", 0.9009, 0.1304, 0.7389], ["Al", 0.9511, 0.8724, 0.9211], ["O", 0.4844, 0.7964, 0.6511], ["O", 0.3003, 0.0816, 0.8106], ["O", 0.9084, 0.9465, 0.6941], ["O", 0.1983, 0.767, 0.4922], ["O", 0.1569, 0.1846, 0.7545], ["O", 0.3454, 0.0901, 0.9895], ["O", 0.6215, 0.8756, 0.5472], ["O", 0.8436, 0.206, 0.3744], ["B", 0.4318, 0.9059, 0.9849], ["O", 0.8356, 0.3519, 0.4901], ["B", 0.6021, 0.4426, 0.7608], ["B", 0.8065, 0.4338, 0.4255], ["B", 0.7455, 0.122, 0.0178], ["B", 0.757, 0.3218, 0.7857], ["O", 0.8763, 0.6525, 0.3905], ["O", 0.0688, 0.4106, 0.9548], ["O", 0.8754, 0.1813, 0.5584], ["O", 0.0517, 0.3355, 0.7846], ["O", 0.1117, 0.1016, 0.4312], ["B", 0.4192, 0.1688, 0.9694], ["B", 0.3077, 0.5609, 0.8488], ["O", 0.2871, 0.6266, 0.3958], ["B", 0.1779, 0.8577, 0.2189], ["O", 0.0167, 0.063, 0.0903], ["O", 0.9836, 0.6064, 0.6451], ["B", 0.3455, 0.2481, 0.5922], ["O", 0.946, 0.0156, 0.4125], ["O", 0.2462, 0.796, 0.9507], ["O", 0.7155, 0.4888, 0.4478], ["B", 0.5211, 0.3442, 0.608], ["B", 0.9262, 0.8385, 0.7143], ["O", 0.7996, 0.6046, 0.6331], ["B", 0.9123, 0.0987, 0.1152], ["O", 0.295, 0.539, 0.234], ["O", 0.1329, 0.6213, 0.2821], ["B", 0.049, 0.3241, 0.8961], ["O", 0.0998, 0.2945, 0.6096], ["O", 0.4518, 0.2661, 0.5854], ["B", 0.7585, 0.5882, 0.1348], ["O", 0.8663, 0.4723, 0.3442], ["B", 0.2771, 0.8231, 0.0514], ["O", 0.1702, 0.0433, 0.9442], ["B", 0.1709, 0.3004, 0.5285], ["O", 0.7382, 0.767, 0.4474], ["B", 0.459, 0.5459, 0.8177], ["O", 0.3723, 0.8724, 0.0701], ["O", 0.2146, 0.7975, 0.1362], ["B", 0.784, 0.8645, 0.0617], ["Al", 0.1065, 0.5395, 0.9634], ["O", 0.3869, 0.4817, 0.8763], ["O", 0.7905, 0.2764, 0.6942], ["O", 0.524, 0.1418, 0.9583], ["B", 0.1039, 0.2726, 0.7156], ["O", 0.7547, 0.8762, 0.154], ["O", 0.4012, 0.8804, 0.8838], ["O", 0.5262, 0.9541, 0.0012], ["O", 0.0199, 0.2062, 0.3039], ["B", 0.3069, 0.8269, 0.8633]]}, "structure_after_r2scan": {"lattice_angstrom": [[12.894, -0.411, 0.152], [-0.411, 13.022, 0.214], [0.152, 0.214, 12.524]], "sites_fractional": [["O", 0.9188, 0.8243, 0.3751], ["O", 0.3189, 0.676, 0.5721], ["Al", 0.3807, 0.7249, 0.6793], ["O", 0.8565, 0.6203, 0.0367], ["O", 0.0031, 0.8811, 0.0277], ["B", 0.251, 0.1008, 0.9118], ["O", 0.347, 0.2215, 0.6569], ["O", 0.3797, 0.2782, 0.9881], ["O", 0.8708, 0.1255, 0.2182], ["B", 0.9059, 0.693, 0.6378], ["O", 0.8219, 0.0868, 0.0456], ["B", 0.8496, 0.74, 0.3705], ["O", 0.5314, 0.3754, 0.6791], ["B", 0.7217, 0.8323, 0.4616], ["O", 0.1691, 0.812, 0.3081], ["Al", 0.417, 0.4038, 0.0048], ["O", 0.1087, 0.2736, 0.4337], ["B", 0.06, 0.999, 0.4314], ["B", 0.8768, 0.253, 0.4746], ["O", 0.9203, 0.8162, 0.8108], ["B", 0.6826, 0.4714, 0.5133], ["Al", 0.0275, 0.099, 0.9494], ["B", 0.2281, 0.5887, 0.3127], ["B", 0.0957, 0.5806, 0.1813], ["O", 0.7212, 0.401, 0.0006], ["O", 0.7851, 0.9207, 0.4493], ["B", 0.7274, 0.3008, 0.9785], ["O", 0.944, 0.0155, 0.8692], ["O", 0.1677, 0.5421, 0.1061], ["B", 0.2692, 0.5155, 0.1428], ["B", 0.6006, 0.769, 0.6047], ["O", 0.2293, 0.5618, 0.8795], ["O", 0.7919, 0.5502, 0.2061], ["O", 0.7549, 0.2692, 0.8779], ["O", 0.5441, 0.4404, 0.0157], ["O", 0.9982, 0.5958, 0.1506], ["O", 0.0769, 0.9251, 0.1956], ["O", 0.6622, 0.5449, 0.5854], ["B", 0.7242, 0.6284, 0.6173], ["B", 0.0847, 0.1822, 0.39], ["B", 0.9064, 0.039, 0.7667], ["B", 0.0657, 0.5887, 0.661], ["O", 0.5616, 0.5208, 0.7809], ["B", 0.5384, 0.059, 0.038], ["O", 0.1106, 0.9133, 0.452], ["B", 0.8855, 0.9139, 0.414], ["B", 0.8556, 0.2033, 0.667], ["O", 0.6924, 0.4033, 0.7708], ["O", 0.8917, 0.796, 0.6281], ["O", 0.262, 0.3164, 0.5211], ["O", 0.7127, 0.2266, 0.0569], ["O", 0.024, 0.602, 0.9614], ["O", 0.3265, 0.4665, 0.0761], ["O", 0.3915, 0.6016, 0.768], ["B", 0.9228, 0.1695, 0.3012], ["B", 0.153, 0.829, 0.4149], ["O", 0.6151, 0.3874, 0.5065], ["O", 0.1281, 0.5222, 0.6665], ["O", 0.6798, 0.5602, 0.0633], ["O", 0.6435, 0.0518, 0.0497], ["O", 0.7923, 0.8653, 0.9892], ["O", 0.0096, 0.2259, 0.9499], ["B", 0.6453, 0.4664, 0.0275], ["O", 0.6798, 0.7131, 0.6479], ["B", 0.9604, 0.6071, 0.0462], ["B", 0.2568, 0.6847, 0.4892], ["B", 0.8626, 0.5631, 0.2841], ["O", 0.3137, 0.7875, 0.774], ["B", 0.281, 0.2101, 0.7438], ["B", 0.0234, 0.9446, 0.106], ["O", 0.8865, 0.1381, 0.7468], ["Al", 0.9146, 0.8831, 0.9255], ["O", 0.5065, 0.7649, 0.6506], ["O", 0.2922, 0.1293, 0.8114], ["O", 0.8898, 0.9628, 0.6964], ["O", 0.1872, 0.7612, 0.4884], ["O", 0.2094, 0.2806, 0.767], ["O", 0.3213, 0.1027, 0.993], ["O", 0.6297, 0.8323, 0.5176], ["O", 0.8636, 0.2071, 0.3791], ["B", 0.3921, 0.9229, 0.0097], ["O", 0.8771, 0.3564, 0.481], ["B", 0.6002, 0.4318, 0.7389], ["B", 0.8497, 0.4361, 0.4167], ["B", 0.7233, 0.1238, 0.0508], ["B", 0.7473, 0.3161, 0.7801], ["O", 0.8851, 0.6554, 0.328], ["O", 0.0841, 0.3951, 0.961], ["O", 0.8861, 0.191, 0.5642], ["O", 0.0393, 0.3293, 0.7916], ["O", 0.1151, 0.0925, 0.4358], ["B", 0.4, 0.1791, 0.0002], ["B", 0.3195, 0.5462, 0.8435], ["O", 0.2646, 0.6176, 0.4067], ["B", 0.1365, 0.8412, 0.2112], ["O", 0.9898, 0.0497, 0.0894], ["O", 0.0059, 0.6649, 0.6543], ["B", 0.3485, 0.2879, 0.5703], ["O", 0.9547, 0.9978, 0.4188], ["O", 0.2385, 0.7822, 0.9494], ["O", 0.7643, 0.4872, 0.4446], ["B", 0.5298, 0.3611, 0.5708], ["B", 0.9022, 0.8581, 0.7143], ["O", 0.8298, 0.618, 0.6257], ["B", 0.8924, 0.0883, 0.1232], ["O", 0.2953, 0.5455, 0.2417], ["O", 0.126, 0.5954, 0.2824], ["B", 0.0456, 0.317, 0.9034], ["O", 0.0968, 0.2966, 0.6176], ["O", 0.4419, 0.3242, 0.5252], ["B", 0.7773, 0.5782, 0.1028], ["O", 0.9042, 0.4757, 0.3294], ["B", 0.2387, 0.8182, 0.0504], ["O", 0.1518, 0.0654, 0.9285], ["B", 0.1573, 0.2944, 0.5279], ["O", 0.7524, 0.7418, 0.4188], ["B", 0.4631, 0.5303, 0.8011], ["O", 0.3156, 0.8871, 0.0826], ["O", 0.1643, 0.7844, 0.1251], ["B", 0.7839, 0.8726, 0.0917], ["Al", 0.1243, 0.5213, 0.9639], ["O", 0.3933, 0.4709, 0.8719], ["O", 0.7911, 0.2799, 0.6903], ["O", 0.4997, 0.1531, 0.0212], ["B", 0.1166, 0.3061, 0.7242], ["O", 0.7874, 0.881, 0.1891], ["O", 0.385, 0.8976, 0.9045], ["O", 0.4803, 0.9696, 0.0459], ["O", 0.0284, 0.1784, 0.2983], ["B", 0.3121, 0.8225, 0.8725]]}, "run_times": ["r²SCAN and HSE06 on the channel's crystal in our DFT code (4 atoms): 11 s on 16 vCPUs (Intel Xeon).", "melt, quench and vibrations of the glass with PET-MAD, 6 runs (130 atoms): 1,109 to 1,446 s each on 4 vCPUs (Intel Xeon).", "r²SCAN relaxation of the glass in our DFT code, 6 runs (130 atoms): 233 to 2,054 s each on 16 vCPUs (AMD EPYC, Intel Xeon).", "levels of the glass in our DFT code, once with HSE06 and twice with dielectric-dependent PBE0, 6 runs (130 atoms): 219 to 491 s each on 16 vCPUs (AMD EPYC, Intel Xeon).", "melt and quench of the insulator on the channel with PET-MAD, 10 runs (312 atoms): 890 to 2,368 s each on 16 vCPUs (AMD EPYC, Intel Xeon).", "r²SCAN relaxation of the stack in our DFT code, 10 runs (402 atoms): 534 to 1,299 s each on 16 vCPUs (AMD EPYC, Intel Xeon)."]}